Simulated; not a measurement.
{"formula": "Rb4OBr2", "space_group": "I4/mmm", "property": "relaxed structure and formation energy", "method": {"name": "r²SCAN+rVV10", "program": "dft", "known_error": "On compounds with a large volume per atom in our tests, it missed measured formation enthalpies by 0.06 eV per atom and volumes by 1.7% on average. Its competing phases and elements may have used one too. Put on one zero, their energies agreed within 0.13 meV per atom in nine of ten, but about one magnetic run in fifty ended in another state."}, "notes": ["A learned potential took the relaxation's first steps, and DFT finished it. No distortion of lower symmetry was looked for, except any that an order of spins or orbitals brings, so the crystal may be unstable against one.", "The hull is built from a list of measured and predicted phases of these elements, in the same method. Most of those were relaxed by a learned potential and then loosely by DFT, which in a few left the potential's cell as it was.", "A label such as Rb1 counts that element's sites, in the structure's order.", "The formation energy is relative to bcc Rb, O₂ molecules and solid Br₂.", "Our list of phases has no other structure of this formula, so none was compared."], "caution": "Some of these results are doubtful; see the notes after them.", "values": {"formation_energy_eV_per_atom": -1.616, "energy_above_hull_meV_per_atom": 17, "cohesive_energy_eV_per_atom": 2.92, "band_gap_eV": 0.8, "gap_is_direct": true, "least_direct_gap_eV": 0.8, "density_g_per_cm3": 3.47, "volume_Å3_per_atom": 35.35, "magnetic_order": "none", "dimensions_of_bonding": 3, "is_polar": false, "nearest_neighbours_Å": {"Rb–O": 2.66, "Rb–Br": 3.48}, "neighbours": {"Rb1": "2 O at 2.69 Å (180° apart) and 4 Br at 3.62 Å [RbO₂Br₄ octahedron, angles 84 to 96°]", "Rb2": "1 O at 2.66 Å, 5 Br (1 at 3.48 and 4 at 3.81 Å) and 4 Rb at 3.78 Å [RbOBr₅ octahedron, uneven bonds, angles 86 to 94°]", "O": "6 Rb (2 at 2.66 and 4 at 2.69 Å)", "Br": "9 Rb (1 at 3.48, 4 at 3.62 and 4 at 3.81 Å)"}, "lowest_mixture_of_other_formulas": [{"formula": "Rb6OBr4", "space_group": "R-3c", "share_of_atoms": 0.524, "formation_energy_eV_per_atom": -1.77, "structure_is_from": "the Materials Project"}, {"formula": "Rb3OBr", "space_group": "Pnma", "share_of_atoms": 0.476, "formation_energy_eV_per_atom": -1.483, "structure_is_by_analogy": true}], "energy_above_that_mixture_meV_per_atom": 17}, "measured": ["Measured at an unlisted temperature: a = 5.444 Å and c = 17.250 Å (Mudring and Jansen, Zeitschrift für anorganische und allgemeine Chemie 627, 1606, 2001; COD 1535596). The relaxed volume is 3.2% smaller. In the measured cell, the relaxed fractional coordinates put every atom within 0.04 Å of its measured place.", "Measured: volume 36.52 Å³/atom (diffraction)."], "structure": {"cell": {"a": 5.376, "c": 17.127}, "sites": [["Rb", "4c", 0, 0.5, 0], ["Rb", "4e", 0, 0, 0.1555], ["O", "2a", 0, 0, 0], ["Br", "4e", 0, 0, 0.3584]], "relaxed_in": "r²SCAN+rVV10", "before_relaxation": {"source": "a measured one from the Crystallography Open Database", "space_group": "I4/mmm", "cell": {"a": 5.444, "c": 17.25}, "sites": [["Rb", "4c", 0, 0.5, 0], ["Rb", "4e", 0, 0, 0.1549], ["O", "2a", 0, 0, 0], ["Br", "4e", 0, 0, 0.3561]]}}, "notes_on_the_results": {"notes": ["The relaxed crystal is itself among the listed phases, one from the Materials Project, and the Materials Project or the COD lists a sample in its space group.", "No moments survive from a start with parallel spins.", "The band gap is direct, at Γ.", "At its size, the gap in r²SCAN+rVV10 is typically 20 to 40% too narrow, by our tests, and can be under half the real one."]}, "run_times": {"relaxation_and_ground_state": ["r²SCAN+rVV10 single point (7 atoms, 36 k-points, spin-polarised): 8 s on 4 vCPUs (AMD EPYC).", "r²SCAN+rVV10 relaxation (7 atoms, 72 k-points, 5 steps): 12 s on 4 vCPUs (AMD EPYC).", "r²SCAN+rVV10 relaxation (7 atoms, 147 k-points, 2 steps): 6 s on 16 vCPUs (AMD EPYC).", "r²SCAN+rVV10 single point with band energies, 2 runs (7 atoms, 100 k-points): 9 s (bands at 3 k-points) and 13 s (bands at 60 k-points) on 4 vCPUs (AMD EPYC).", "Together these used 4.4 vCPU-minutes."]}}